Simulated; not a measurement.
{"formula": "PdSiSe3", "space_group": "C2/m", "property": "lattice thermal conductivity", "of": {"temperature_K": 600}, "method": {"name": "the phonons' Boltzmann equation with three-phonon, four-phonon and isotope scattering, and wave-like tunnelling between branches, on forces from r²SCAN+rVV10", "program": "The DFT code, phono3py 4.13 and FourPhonon 1.3, with our own scripts for the force constants", "known_error": "In our test of r²SCAN+rVV10 near 300 K on 14 crystals of layers or chains, and none of molecules, it was typically a factor of 1.4 from the measured value, and mostly too high."}, "notes": ["The crystal is taken as perfectly ordered, and any mixing of its elements on one kind of site, as in a solid solution, would usually lower the conductivity, and greatly if their masses differ widely.", "The conductivity is a mean over directions, for the perfect lattice as it is at 0 K, whether or not that survives to this temperature.", "The force constants were fitted to the forces in 142 randomly displaced supercells, with Born charges found by perturbation theory with r²SCAN.", "Across weak bonds the value is the least sure: in three layered crystals, other random supercells moved it by 11 to 24%, and the ratio of the best direction to the worst by up to 37%.", "The strongest bonds set the cubic forces' share, which says little of a loosely held atom.", "The carriers' medians are weighted by the heat that each mode carries, and that of the free path needn't be the product of the other two. These medians follow whichever modes still carry the heat, so more scattering can raise them.", "The carriers' speed along a direction is only its part that way, and the figures that name no direction are of the mean.", "Branches are counted from the lowest at each wavevector.", "The phonons' mesh has 1,190 wavevectors, and a listed mode's share of the heat is that of all its equivalent wavevectors together. The modes nearest Γ also stand for the longer waves that the mesh misses, so their shares, and those of the lowest frequencies, depend on the mesh. The four-phonon rates are sampled at random, so the lifetime and share of a mode that is scattered mostly that way can be far off.", "Tunnelling between branches is in the conductivity, and is left out of the shares of the heat and of the medians.", "An element's sites are numbered in the order in which the structure lists them.", "Wavevectors q are in the reciprocal axes of the conventional cell.", "The remaining notes are on the crystal's structure and ground state.", "The gap in r²SCAN+rVV10 is typically 20 to 30% too narrow, by our tests."], "caution": "The crystal's structure or ground state is in some doubt; see the notes after the results.", "structure": {"cell": {"a": 14.611, "b": 3.579, "c": 9.483, "beta": 105.62}, "sites": [["Pd", "4i", 0.1099, 0, 0.4717], ["Si", "4i", 0.4145, 0, 0.1965], ["Se", "4i", 0.1286, 0, 0.9604], ["Se", "4i", 0.321, 0, 0.3548], ["Se", "4i", 0.4242, 0, 0.7116]], "relaxed_in": "r²SCAN+rVV10", "starting_structure": "a calculated one from the Alexandria database"}, "values": {"conductivity_W_per_m_K": 3.9, "conductivity_by_axis_W_per_m_K": {"a": 0.51, "b": 10, "c": 0.63}, "isotopically_pure_conductivity_W_per_m_K": 4.0, "conductivity_in_100_nm_grains_W_per_m_K": 3.1, "conductivity_by_axis_within_one_100_nm_grain_W_per_m_K": {"a": 0.39, "b": 8.3, "c": 0.48}, "frequency_below_which_heat_is_carried_in_100_nm_grains_cm-1": {"50%": 61, "90%": 132}, "percent_of_heat_by_the_lowest_three_branches_in_100_nm_grains": 42, "lattice_thermal_diffusivity_mm2_per_s": 2.3, "isochoric_heat_capacity_MJ_per_m3_K": 1.69, "heat_carriers": {"median_free_path_nm": 17, "median_speed_km_per_s": 2.1, "median_lifetime_ps": 7.8, "percent_of_heat_capacity_that_carries_half_the_heat": 3.9}, "heat_carriers_along_the_best_direction": {"median_speed_km_per_s": 2.2, "median_lifetime_ps": 7.1, "percent_of_heat_capacity_that_carries_half_the_heat": 3.7}, "heat_carriers_along_the_worst_direction": {"median_speed_km_per_s": 0.92, "median_lifetime_ps": 14, "percent_of_heat_capacity_that_carries_half_the_heat": 0.29}, "frequency_below_which_heat_is_carried_cm-1": {"50%": 57, "90%": 127}, "percent_of_heat_by_frequency_cm-1": {"0 to 20": 9, "20 to 40": 23, "40 to 60": 23, "60 to 80": 11, "80 to 100": 13, "100 to 120": 9, "120 to 140": 5, "140 to 160": 3, "over 160": 5}, "percent_of_heat_by_branch": {"1": 13, "2": 21, "3": 13, "4": 7, "5": 7, "6": 5, "7 to 30": 33}, "modes_that_carry_the_most_heat": [{"branch": 3, "at": "q = (0, 1/17, 0)", "equivalent_wavevectors": 2, "frequency_cm-1": 26, "speed_km_per_s": 4.4, "lifetime_ps": 25, "percent_of_heat": 0.9}, {"branch": 3, "at": "q = (1/5, 1/17, 0)", "equivalent_wavevectors": 4, "frequency_cm-1": 27, "speed_km_per_s": 4.2, "lifetime_ps": 16, "percent_of_heat": 0.9}, {"branch": 3, "at": "q = (1/5, 1/17, −1/7)", "equivalent_wavevectors": 4, "frequency_cm-1": 28, "speed_km_per_s": 4.1, "lifetime_ps": 16, "percent_of_heat": 0.8}, {"branch": 3, "at": "q = (0, 1/17, 1/7)", "equivalent_wavevectors": 4, "frequency_cm-1": 29, "speed_km_per_s": 4.0, "lifetime_ps": 15, "percent_of_heat": 0.7}, {"branch": 3, "at": "q = (1/5, 1/17, 1/7)", "equivalent_wavevectors": 4, "frequency_cm-1": 30, "speed_km_per_s": 3.6, "lifetime_ps": 18, "percent_of_heat": 0.6}, {"branch": 2, "at": "q = (0, 1/17, 0)", "equivalent_wavevectors": 2, "frequency_cm-1": 11, "speed_km_per_s": 2.4, "lifetime_ps": 47, "percent_of_heat": 0.5}, {"branch": 2, "at": "q = (1/5, 0, 0)", "equivalent_wavevectors": 2, "frequency_cm-1": 7, "speed_km_per_s": 1.5, "lifetime_ps": 140, "percent_of_heat": 0.5}, {"branch": 3, "at": "q = (2/5, 1/17, −1/7)", "equivalent_wavevectors": 4, "frequency_cm-1": 30, "speed_km_per_s": 3.7, "lifetime_ps": 14, "percent_of_heat": 0.4}], "heat_capacity_weighted_anharmonic_linewidth_percent_of_frequency": 1.9, "cubic_forces_at_classical_thermal_displacements_percent_of_harmonic": 23, "four_phonon_percent_of_heat_carrying_phonons_scattering": 22, "tunnelling_percent_of_conductivity": 2}, "ground_state": {"method": "r²SCAN+rVV10", "program": "dft", "energy_above_hull_meV_per_atom": 0, "magnetic_order": "none"}, "notes_on_the_results": {"notes": ["The conductivity would be 50% higher without four-phonon scattering, and 18% lower in the relaxation-time approximation. The rise without four-phonon scattering is more than those collisions' share suggests, partly since it rests on modes with little other scattering, which are sampled coarsely.", "Our own correction for the longest sound waves, which phono3py's mesh samples poorly, gives 4% of the conductivity.", "The grains' walls are taken to scatter every phonon. The conductivity in grains includes 0.10 W/(m K) of tunnelling, which was calculated again with the walls' scattering added to the modes' widths. The values by axis within one grain include tunnelling.", "By the fitted force constants, the lowest optical mode at Γ is 35 cm⁻¹, with 73% of its kinetic energy on Se (38% on Se3 and 31% on Se2) and 25% on Pd; and the lowest mode of the waves that double the cell, at the zone-boundary point q = (1, 0, 0), is 15 cm⁻¹, moving the atoms mostly along c, with 64% of its kinetic energy on Se (22% on Se1 and 21% on Se3) and 29% on Pd. Under 40 cm⁻¹ the fit can be off by tens of cm⁻¹, and can hide a weak instability. A mode can be low because its atoms are heavy, so these shares needn't show which atom is held most loosely.", "A separate calculation of its harmonic spectrum, by frozen waves, found no imaginary mode at its own wavevectors.", "The remaining notes are on the crystal's structure and ground state.", "The crystal's relaxation moved far from the starting structure."]}, "run_times": {"this_property": ["Drawing of randomly displaced supercells: 1 s on 4 vCPUs (AMD EPYC).", "r²SCAN+rVV10 single point, 128 runs: from 10 s (30 atoms, 12 k-points) to 38 s (50 atoms, 18 k-points) on 16 vCPUs (AMD EPYC), summing to 37 min.", "r²SCAN+rVV10 single point, 18 runs (30 atoms, 2×2×2 k-mesh): 22 to 28 s each on 4 vCPUs (AMD EPYC), summing to 7.7 min.", "r²SCAN DFPT permittivity and Born charges with their ground state (10 atoms, 120 k-points, further k-points of its own for the field's response): 42 s on 16 vCPUs (AMD EPYC).", "phono3py and FourPhonon, phonon Boltzmann transport with three-phonon scattering and randomly sampled four-phonon processes, after a fit of force constants to given forces (10 atoms, 1,190 three-phonon q-points): 11 min on 16 vCPUs (AMD EPYC).", "Together these used 14 vCPU-hours."]}}